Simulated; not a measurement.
{"formula": "Bi2N2Se3", "space_group": "P-1", "property": "point defect", "of": {"defect": "Se vacancy", "site": ["Se", "2i", 0.0693, 0.4289, 0.2404]}, "method": {"name": "r²SCAN+rVV10 supercell at one k-point, searched from several starting structures in PBEsol, corrected for its size, and set against HSE06's band edges", "program": "VASP 6.6.1, with our DFT code for the band edges and the permittivity, and pydefect 0.10.1 for the correction", "known_error": "Seven anion vacancies' levels were 0.6 eV from measured ones on average; formation energies were 0.5 eV off for Schottky and Frenkel pairs, nearly all in halides, and a like calculation of neutral oxygen vacancies was 0.8 eV off."}, "notes": ["The remaining notes are on the crystal's structure and ground state.", "The ground state's two gaps alone don't show whether spin–orbit coupling has inverted the bands.", "Without spin–orbit coupling, the gap in r²SCAN+rVV10 of a compound of Pb, Bi or Po can be far wider than the real one, as it is in PbTe and Bi₂Te₃.", "With spin–orbit coupling a gap in r²SCAN+rVV10 is usually too narrow, unless the bands are inverted, so it needn't be nearer the real one than the gap without."], "caution": "Some of these results are doubtful; see the notes after them.", "values": {"stable_charges": null, "transition_levels": null, "formation_energy_with_fermi_level_at_valence_band_top_eV": null, "formation_energy_with_fermi_level_in_mid_gap_eV": null}, "structure": {"cell": {"a": 4.153, "b": 7.114, "c": 7.87, "alpha": 79.33, "beta": 61.7, "gamma": 73.01}, "sites": [["Bi", "2i", 0.4605, 0.2881, 0.8834], ["N", "2i", 0.4584, 0.952, 0.471], ["Se", "1a", 0, 0, 0], ["Se", "2i", 0.0693, 0.4289, 0.2404]], "relaxed_in": "r²SCAN+rVV10", "starting_structure": "a calculated one from the Alexandria database"}, "ground_state": {"method": "r²SCAN+rVV10", "program": "our DFT code", "energy_above_hull_meV_per_atom": 103, "magnetic_order": "none"}, "notes_on_the_results": {"notes": ["Charges from +2 to −2 were calculated, in a supercell of 49 atoms whose images lie 11.1 Å apart. There, at one mean-value k-point, away from Γ, VASP relaxed 14 defect structures with PBEsol, and then, with r²SCAN+rVV10, the best at each charge that the defect held. A relaxation stops, often at its first step in the second functional, once it is predicted to gain under 4 meV more in the first or 8 meV in the second, and that gain is counted. One that runs out of steps may have up to 50 meV left. The size correction (after Kumagai and Oba) uses a static permittivity taken as 5 to over 200 by axis. In our DFT code's perturbation theory with r²SCAN a polar vibration is too near zero in frequency to fix the permittivity, and that vibration is taken as real and very soft. Of two sites it is on the one that is lowest at a charge of 0, by 0.08 eV in PBEsol. Its other charges were started only there, and on another site its levels may differ.", "The band edges are HSE06's, by our DFT code, 1.3 eV apart. Aligned by the mean electrostatic potential, HSE06's valence-band top lies 0.20 eV below r²SCAN+rVV10's, and its conduction-band bottom 0.10 eV above r²SCAN+rVV10's, whose gap is 0.97 eV with the supercell's settings. These values leave out spin–orbit coupling, which narrows the ground state's gap by 0.86 eV. Unless it is said below, a deep level stays put while those edges move, so its depth changes by that edge's shift.", "The defect's levels aren't settled, since at a charge of +2 a run didn't finish or didn't settle, and at a charge of +1, −1 and −2 the whole cell rearranged. Started from the same rearrangement, the perfect supercell gains nothing that matters in PBEsol, so the rearrangement is the defect's own, and reaches too far for this cell.", "The study goes on without counting those runs of the defect, so none of the numbers below is settled. That leaves no calculated state at a charge of +2, +1, −1 and −2, though one there may be stable. It may lie far lower, so any formation energy below may be far too high, and any charge beyond those that were calculated is a guess. The states that are counted give no level in the gap.", "At a charge of 0, its 3 nearest Bi (at first 2.70 to 2.93 Å away) move by under 0.05 Å on average, and two Bi have formed a bond of 3.31 Å.", "Formation energy, not settled: 0.42 eV with the Fermi level in mid-gap (0.42 eV at the valence-band top and 0.42 eV at the conduction-band bottom), with a chemical potential, counted from the element at 0 K, of −0.73 eV for Se, in equilibrium with elemental Bi and solid Bi₂Se₃ from the Materials Project. By these energies the crystal can't form from N₂ at 1000 K and 1 bar (−1.03 eV for N), so, of the growths that its competing phases allow, the one that needs the least of that gas is taken, whether or not it is the best. Under the conditions that favour it least, it costs 0.73 eV more. These energies put the crystal 90 meV per atom above its competing phases of other formulas, so it is taken as level with them, which narrows the chemical potentials' range or fixes them.", "At a charge of +2, +1, −1 and −2 at least one starting structure didn't settle, or rearranged the whole cell, and is left out.", "These further numbers aren't settled. A state at a charge of +1 isn't counted, since the whole cell rearranged. If it is counted, then by r²SCAN+rVV10's own states, at +1 and 0, (+1/0) lies 0.43 eV above the valence-band top.", "The remaining notes are on the crystal's structure and ground state.", "The crystal's relaxation moved far from the starting structure."]}, "run_times": {"this_property": ["Our DFT code, r²SCAN single point, 2 runs (7 atoms): 8 s (48 k-points) and 18 s (192 k-points) on 4 vCPUs (AMD EPYC).", "Our DFT code, r²SCAN single point with band energies (7 atoms, 128 k-points, bands at 334 k-points): 10 s on 16 vCPUs (AMD EPYC).", "Our DFT code, r²SCAN single point with band energies, 2 runs (7 atoms): 15 s (128 k-points, bands at 30 k-points) and 16 s (112 k-points, bands at 4 k-points) on 4 vCPUs (AMD EPYC).", "Our DFT code, HSE06 single point with band energies (7 atoms, 84 k-points, bands at 4 k-points): 96 s on 16 vCPUs (AMD EPYC).", "Our DFT code, r²SCAN DFPT Γ-point phonons, permittivity and Born charges with their ground state (7 atoms, 128 k-points, 363-point k-mesh for the density and further k-points of its own for the field's response): 1.8 min on 16 vCPUs (AMD EPYC).", "Our DFT code, r²SCAN DFPT Γ-point phonons with their ground state (7 atoms, 480 k-points): 87 s on 16 vCPUs (AMD EPYC).", "pydefect, finite-size charge corrections, 11 runs: 2 to 3 s each on 4 vCPUs, summing to 30 s.", "Its runs, timed or not, include those on the perfect crystal, and any on an element, but not those behind its hull of competing phases."]}}